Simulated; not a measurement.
{"subject": "SiGe with Bi on 3.12% of the Si sites (7.3×10²⁰ cm⁻³)", "series": ["Dopants on 3.12% of the Si sites of SiGe (7.3×10²⁰ cm⁻³)", "Bi on Si in SiGe"], "host": {"name": "SiGe", "space_group": "F-43m", "conventional_vectors_ang": {"a": [5.547, 0.0, 0.0], "b": [0.0, 5.547, 0.0], "c": [0.0, 0.0, 5.547]}, "about": "Its lattice was relaxed beforehand in our DFT code, with r²SCAN. It's an ordered model of an alloy whose real crystals are usually disordered.", "conduction_edge_at": "0.83 of the way from Γ to X", "valence_edge_at": "Γ"}, "cell": {"about": "One neutral dopant in a periodic cell with the undoped lattice, so the dopants form an ordered array, all of them substitutional, with no pairs, clusters or compensating defects. It doesn't show whether so much can be dissolved, or how much of it would be active in a real sample. In particular, one neutral dopant can't form a negative DX centre by taking another's electron.", "formula": "Ge32Si31Bi", "nearest_dopants_apart_ang": 11.1, "vectors_ang": [[11.094, 0.0, 0.0], [0.0, 11.094, 0.0], [0.0, 0.0, 11.094]]}, "structure": {"method": "r²SCAN in VASP 6.6.1 (our patched build), on a k-mesh of 3×3×3, through Γ, with our own optimiser. PBEsol first relaxed 6 starts with no symmetry in a cell of 64 atoms: the dopant on its site, with its neighbours moved out or in, with a bond broken in either of two ways, and shaken. r²SCAN then relaxed the lowest few there, each with the symmetry that it nearly had, and the best once more with no symmetry and a bond stretched. A form with less symmetry is taken only if it's lower by about 0.03 eV. In r²SCAN, a dopant whose valence differs from the replaced atom's began with a moment, and unless one is given lost it, or was lower without it. A hybrid's own relaxation, which wasn't run, might trap a carrier that this leaves free.", "site": "Si site, beside 4 Ge", "point_group": "-43m", "keeps_the_site's_symmetry": true, "dopant's_move_ang": 0.0, "bonds_ang": ["Ge 2.674", "Ge 2.674", "Ge 2.674", "Ge 2.674"], "the_replaced_atom's_bonds_ang": ["Ge 2.402", "Ge 2.402", "Ge 2.402", "Ge 2.402"], "atoms_near_the_dopant_ang": ["Bi 0.000 0.000 0.000", "Ge -1.544 -1.544 -1.544", "Ge -1.544 1.544 1.544", "Ge 1.544 -1.544 1.544", "Ge 1.544 1.544 -1.544", "Si 0.013 2.814 2.814", "Si -0.013 2.814 -2.814", "Si -0.013 -2.814 2.814", "Si 0.013 -2.814 -2.814", "Si 2.814 0.013 2.814", "Si 2.814 -0.013 -2.814", "Si 2.814 2.814 0.013", "Si 2.814 -2.814 -0.013", "Si -2.814 -0.013 2.814", "Si -2.814 0.013 -2.814", "Si -2.814 2.814 -0.013", "Si -2.814 -2.814 0.013"]}, "lattice_strain": {"method": "r²SCAN in VASP 6.6.1 (our patched build): the doped cell's stress, less the undoped cell's and corrected for the plane waves' cutoff and the forces left on its atoms, over the host's stiffness. This is the strain that would free the cell, to first order, averaged over the dopant's orientations. It includes the free carriers' own effect. The bands below are at the undoped lattice, and the gap's further change is the undoped host's under this strain, in r²SCAN.", "known_error": "Against measured lattices, for 17 dopants in Si, Ge, diamond, GaAs, GaSb and two oxides, the median error in the strain over the dopants' density was 0.25 Å³, or 9%, with every sign right, which passed our check. In those oxides, Nb's in SrTiO₃ was 1% too large, and Sn's in In₂O₃ 37% too small. It has no layered host.", "mean_linear_strain_percent": 0.386, "linear_strain_over_the_dopants'_density_ang3": 5.27, "gap's_further_change_eV": 0.018}, "bands": {"method": "Each method is a self-consistent run in VASP 6.6.1 (our patched build) on the structure above, with a Gaussian smearing of 0.08 eV and no spin–orbit coupling. Our own script unfolds its orbitals by projecting them on the host's Bloch states. A doped cell's band edge is where most of the weight of the host's edge state has gone, so the dopant's own states may lie in the gap beyond it. Where the dopant splits degenerate states, an edge or valley is the mean of those that fold onto one k-point of the cell. Changes are from the same cell with no dopant, and an edge's own shift is against the mean potential at the cores of the host's atoms beyond the dopant's neighbours. A share on an atom is that of the weight within all the atoms' spheres. Carriers count as free where over half of their orbital (or 35%, if that gives a whole number of them) lies on the host's few states nearest the edge, or nearly all on its nearest dozen, and the edge itself holds some. Two filled orbitals that share one such state evenly count as one. The plane waves reach 330 eV, with the PAW files Bi_d_GW, Ge_GW and Si_GW. The undoped host's Fermi surface for that many carriers comes from fine k-meshes of its primitive cell, in the same method, at 0 K, and gives the rigid bands' values. The unfolded band's shift and slope at 4 pairs of k-points then give the values with the dopant, and those with the same carriers in a uniform background in its place. Those points lie away from the array's Bragg planes, on HSE06's surface for the nearest of 0.5, 1, 2 or 3 carriers in the cell. An ordered array also slows an orbital just by mixing in the host's states that it folds nearby, as a random alloy wouldn't. So the slope is divided by that which the same mixture of up to 14 of the nearest would have in the rigid bands. The Fermi level and the edges keep the array's repulsion between those states, except among nearly level ones, whose mean is taken. The optical mass is ne²/ε₀ωp², with ωp unscreened, so a measured plasma edge lies lower by about √ε∞. It has no enhancement by phonons. None of these functionals has the carriers' dynamical screening, which narrows a real doped crystal's gap, and only the hybrid has part of their exchange. The array folds host states near the conduction edge onto each other, and the dopant's self-consistent potential mixes them. The scattering potential is the root-mean-square matrix element between those that first become nearly level, about 0.04 eV from the edge and 0.57 Å⁻¹ apart, times the cell's volume. Where a second band is nearly level at the same wavevector, the mean includes the element with it too, which may be zero by symmetry. In the Born approximation the rate of scattering between them goes as its square. It isn't a mobility, and says nothing of scattering between other states. It's left out where the dopant mixes them strongly with further levels.", "known_error": "The masses missed our check against measured plasma energies: for 10 pairs of host and dopant, HSE06's median error was 32%, and the meta-GGAs' 19 to 34%. In HSE06, Mo in In₂O₃ got no mass, and counts as a miss. P in Ge was within 1%, Sn in In₂O₃ about 10% too light, C in GaAs 45% too heavy, and Nb in SrTiO₃ 65% too light. Two labs' masses for Al in ZnO themselves differ by a factor of 1.8. The rise of the absorption edge, or of the Fermi level over the valence edge, missed our check: for 10 donors in oxides and GaN, HSE06's was always above the measured one, by a median of 0.24 eV, or 82%, and the meta-GGAs' by 0.23 to 0.29 eV. It had the right order in 39 of the 41 pairs of one lab's samples that differ by over 0.05 eV. The gap's narrowing by carriers missed our check: for Si in β-Ga₂O₃ and Zn in GaAs, HSE06 gave only about 12% of that inferred from measurements, and the meta-GGAs about 5%. In our tests on F in ZnO and Al in Si, a cutoff of 620 eV with finer grids moved the meta-GGAs' change of gap, Fermi level and mass by at most 1%. For Al in 54 atoms of Si, a finer k-mesh moved HSE06's by 3%, 1% and under 1%. The array's shape matters. For 147 dopants in two shapes of cell, scaled to one concentration, r²SCAN's change of gap differed by a median of 0.012 eV (28% of it), and for one in ten by over 0.04 eV, or more than its own size. Between two shapes of cell, for 120 donors and acceptors in r²SCAN, the dopant's effect on the Fermi level differed by a median of 0.006 eV (2% of its depth), and for one in ten by over 0.04 eV (9%). Its effect on the mass differed by under 4% of the mass for nine in ten.", "HSE06, a screened hybrid": {"k_mesh": "2×2×2, shifted off Γ", "spin": "It was run without spin.", "outcome": "Each dopant gives 1 free electron to the host's conduction band, or 7.3×10²⁰ cm⁻³.", "undoped_gap_eV": 1.091, "gap_change_eV": -0.074, "conduction_edge": {"shift_eV": -0.088, "weight_kept_percent": 87, "on_the_dopant_percent": 5.6, "split_between": [{"shift_eV": -0.088, "weight_percent": 87}, {"shift_eV": 0.079, "weight_percent": 8}]}, "valence_edge": {"shift_eV": -0.014, "weight_kept_percent": 98, "on_the_dopant_percent": 3.1}, "next_valleys": [{"band": "conduction", "at": "L", "from_the_edge_when_undoped_eV": 0.427, "change_eV": 0.016}], "free_electrons": {"with_the_dopant": {"fermi_level_above_the_conduction_edge_eV": 0.218, "fermi_level_above_the_valence_edge_eV": 1.236, "optical_mass_in_electron_masses": 0.378, "unscreened_plasma_energy_eV": 1.63}, "undoped_in_a_uniform_background": {"gap_change_eV": -0.026, "fermi_level_above_the_conduction_edge_eV": 0.244, "optical_mass_in_electron_masses": 0.356, "unscreened_plasma_energy_eV": 1.69}, "undoped_with_rigid_bands": {"fermi_level_above_the_conduction_edge_eV": 0.242, "optical_mass_in_electron_masses": 0.358, "unscreened_plasma_energy_eV": 1.68, "states_at_the_fermi_level_per_eV_cm3": 4.8e+21}}, "band_at_the_fermi_surface": {"slope_over_the_undoped_band's": 0.95, "at_each_pair_of_k_points": [0.85, 0.9, 1.01, 0.98], "with_only_the_seven_nearest_put_down_to_the_array": 0.94, "with_the_array's_own_slowing": 0.78, "weight_kept_percent": 65, "on_the_dopant_percent": 8.3, "mostly_in_its_shell": "s", "on_the_replaced_atom_when_undoped_percent": 1.5}, "scattering_potential_for_electrons_eV_ang3": 48.0, "notes": ["The dopant's effect on the Fermi level's depth is uncertain, as another method's note shows.", "The mass with the dopant is rough, and may change much with the cell, since the band keeps only 65% of its weight at the sampled k-points."]}, "r²SCAN, a meta-GGA": {"k_mesh": "6×6×6, shifted off Γ", "spin": "It was started with a moment, and lost it.", "outcome": "Each dopant gives 1 free electron to the host's conduction band, or 7.3×10²⁰ cm⁻³.", "undoped_gap_eV": 0.774, "gap_change_eV": -0.051, "conduction_edge": {"shift_eV": -0.077, "weight_kept_percent": 87, "on_the_dopant_percent": 5.2, "split_between": [{"shift_eV": -0.077, "weight_percent": 87}, {"shift_eV": 0.075, "weight_percent": 8}]}, "valence_edge": {"shift_eV": -0.026, "weight_kept_percent": 98, "on_the_dopant_percent": 2.9}, "next_valleys": [{"band": "conduction", "at": "L", "from_the_edge_when_undoped_eV": 0.421, "change_eV": 0.005}], "free_electrons": {"with_the_dopant": {"fermi_level_above_the_conduction_edge_eV": 0.211, "fermi_level_above_the_valence_edge_eV": 0.933, "optical_mass_in_electron_masses": 0.393, "unscreened_plasma_energy_eV": 1.6}, "undoped_in_a_uniform_background": {"gap_change_eV": -0.008, "fermi_level_above_the_conduction_edge_eV": 0.234, "optical_mass_in_electron_masses": 0.367, "unscreened_plasma_energy_eV": 1.66}, "undoped_with_rigid_bands": {"fermi_level_above_the_conduction_edge_eV": 0.234, "optical_mass_in_electron_masses": 0.368, "unscreened_plasma_energy_eV": 1.66, "states_at_the_fermi_level_per_eV_cm3": 4.9e+21}, "rigid_bands'_change_with_spin_orbit_coupling": {"fermi_level's_depth_eV": 0.0, "optical_mass_percent": 0}}, "band_at_the_fermi_surface": {"slope_over_the_undoped_band's": 0.94, "at_each_pair_of_k_points": [0.83, 0.89, 1.0, 0.97], "with_only_the_seven_nearest_put_down_to_the_array": 0.93, "with_the_array's_own_slowing": 0.78, "weight_kept_percent": 65, "on_the_dopant_percent": 8.1, "mostly_in_its_shell": "s", "on_the_replaced_atom_when_undoped_percent": 1.5}, "scattering_potential_for_electrons_eV_ang3": 47.0, "notes": ["The dopant's effect on the Fermi level's depth is uncertain, as another method's note shows.", "The mass with the dopant is rough, and may change much with the cell, since the band keeps only 65% of its weight at the sampled k-points."]}, "TASK, a meta-GGA made for band gaps": {"k_mesh": "6×6×6, shifted off Γ", "spin": "It was started with a moment, and lost it.", "outcome": "Each dopant gives 1 free electron to the host's conduction band, or 7.3×10²⁰ cm⁻³.", "undoped_gap_eV": 1.105, "gap_change_eV": -0.086, "conduction_edge": {"shift_eV": -0.109, "weight_kept_percent": 77, "on_the_dopant_percent": 6.4, "split_between": [{"shift_eV": -0.109, "weight_percent": 77}, {"shift_eV": 0.053, "weight_percent": 17}]}, "valence_edge": {"shift_eV": -0.023, "weight_kept_percent": 98, "on_the_dopant_percent": 2.9}, "next_valleys": [{"band": "conduction", "at": "L", "from_the_edge_when_undoped_eV": 0.541, "change_eV": 0.017}], "free_electrons": {"with_the_dopant": {"fermi_level_above_the_conduction_edge_eV": 0.222, "fermi_level_above_the_valence_edge_eV": 1.241, "optical_mass_in_electron_masses": 0.383, "unscreened_plasma_energy_eV": 1.62}, "undoped_in_a_uniform_background": {"gap_change_eV": -0.025, "fermi_level_above_the_conduction_edge_eV": 0.239, "optical_mass_in_electron_masses": 0.349, "unscreened_plasma_energy_eV": 1.7}, "undoped_with_rigid_bands": {"fermi_level_above_the_conduction_edge_eV": 0.237, "optical_mass_in_electron_masses": 0.351, "unscreened_plasma_energy_eV": 1.7, "states_at_the_fermi_level_per_eV_cm3": 4.6e+21}}, "band_at_the_fermi_surface": {"slope_over_the_undoped_band's": 0.92, "at_each_pair_of_k_points": [0.82, 0.99, 0.93], "with_only_the_seven_nearest_put_down_to_the_array": 0.9, "with_the_array's_own_slowing": 0.73, "weight_kept_percent": 57, "on_the_dopant_percent": 8.6, "mostly_in_its_shell": "s", "on_the_replaced_atom_when_undoped_percent": 1.5}, "scattering_potential_for_electrons_eV_ang3": 68.0, "notes": ["At some of the sampled k-points the unfolded band isn't well defined, and the values rest on the others.", "The dopant's effect on the Fermi level's depth is uncertain. Against the uniform background it's -0.02 eV by the sampled k-points, but -0.05 eV by the two cells' own k-meshes, of a depth of 0.22 eV.", "The mass with the dopant is rough, and may change much with the cell, since the band keeps only 57% of its weight at the sampled k-points."]}, "LAK, a meta-GGA made for gaps and bonding": {"k_mesh": "6×6×6, shifted off Γ", "spin": "It was started with a moment, and lost it.", "outcome": "Each dopant gives 1 free electron to the host's conduction band, or 7.3×10²⁰ cm⁻³.", "undoped_gap_eV": 1.112, "gap_change_eV": -0.071, "conduction_edge": {"shift_eV": -0.087, "weight_kept_percent": 80, "on_the_dopant_percent": 6.3, "split_between": [{"shift_eV": -0.088, "weight_percent": 80}, {"shift_eV": 0.056, "weight_percent": 13}]}, "valence_edge": {"shift_eV": -0.017, "weight_kept_percent": 98, "on_the_dopant_percent": 3.1}, "next_valleys": [{"band": "conduction", "at": "L", "from_the_edge_when_undoped_eV": 0.451, "change_eV": 0.007}], "free_electrons": {"with_the_dopant": {"fermi_level_above_the_conduction_edge_eV": 0.211, "fermi_level_above_the_valence_edge_eV": 1.252, "optical_mass_in_electron_masses": 0.401, "unscreened_plasma_energy_eV": 1.59}, "undoped_in_a_uniform_background": {"gap_change_eV": -0.003, "fermi_level_above_the_conduction_edge_eV": 0.226, "optical_mass_in_electron_masses": 0.374, "unscreened_plasma_energy_eV": 1.64}, "undoped_with_rigid_bands": {"fermi_level_above_the_conduction_edge_eV": 0.226, "optical_mass_in_electron_masses": 0.374, "unscreened_plasma_energy_eV": 1.64, "states_at_the_fermi_level_per_eV_cm3": 5.1e+21}}, "band_at_the_fermi_surface": {"slope_over_the_undoped_band's": 0.93, "at_each_pair_of_k_points": [0.84, 1.0, 0.94], "with_only_the_seven_nearest_put_down_to_the_array": 0.91, "with_the_array's_own_slowing": 0.76, "weight_kept_percent": 61, "on_the_dopant_percent": 8.3, "mostly_in_its_shell": "s", "on_the_replaced_atom_when_undoped_percent": 1.5}, "scattering_potential_for_electrons_eV_ang3": 52.0, "notes": ["At some of the sampled k-points the unfolded band isn't well defined, and the values rest on the others.", "The dopant's effect on the Fermi level's depth is uncertain, as another method's note shows.", "The mass with the dopant is rough, and may change much with the cell, since the band keeps only 61% of its weight at the sampled k-points."]}, "agreement": "The methods agree on the number of free carriers. At the undoped lattice the gap narrows in HSE06, r²SCAN, TASK and LAK. Against the rigid bands', the optical mass changes by no more than 8% in HSE06, r²SCAN and LAK, and rises in TASK. That difference may be due to the correction for the array, rather than to the functionals."}, "run_times": ["PBEsol relaxation of a doped cell in VASP, 6 runs (64 atoms): 200 to 438 s each on 8 vCPUs (AMD EPYC).", "r²SCAN relaxation of a doped cell in VASP, 2 runs (64 atoms): 285 to 458 s each on 16 vCPUs (AMD EPYC).", "r²SCAN relaxation of a doped cell in VASP (64 atoms): 1,159 s on 32 vCPUs (AMD EPYC).", "r²SCAN bands of the doped cell in VASP (64 atoms): 403 s on 16 vCPUs (AMD EPYC).", "r²SCAN stress of the doped cell in VASP (64 atoms): 1,004 s on 16 vCPUs (AMD EPYC).", "r²SCAN stress of the undoped cell in VASP (64 atoms): 574 s on 16 vCPUs (AMD EPYC).", "r²SCAN bands of the doped cell in VASP (64 atoms): 481 s on 32 vCPUs (AMD EPYC).", "r²SCAN bands of the undoped cell in VASP (64 atoms): 574 s on 16 vCPUs (AMD EPYC).", "r²SCAN bands of the undoped cell with carriers in a uniform background in VASP (64 atoms): 562 s on 16 vCPUs (AMD EPYC).", "TASK bands of the doped cell in VASP (64 atoms): 634 s on 32 vCPUs (AMD EPYC).", "TASK bands of the undoped cell in VASP (64 atoms): 514 s on 16 vCPUs (AMD EPYC).", "TASK bands of the undoped cell with carriers in a uniform background in VASP (64 atoms): 379 s on 16 vCPUs (AMD EPYC).", "LAK bands of the doped cell in VASP (64 atoms): 860 s on 32 vCPUs (AMD EPYC).", "LAK bands of the undoped cell in VASP (64 atoms): 354 s on 16 vCPUs (AMD EPYC).", "LAK bands of the undoped cell with carriers in a uniform background in VASP (64 atoms): 543 s on 16 vCPUs (Intel Xeon).", "HSE06 bands of the doped cell in VASP (64 atoms): 2,342 s on 32 vCPUs (AMD EPYC).", "HSE06 bands of the undoped cell in VASP (64 atoms): 912 s on 32 vCPUs (AMD EPYC).", "HSE06 bands of the undoped cell with carriers in a uniform background in VASP (64 atoms): 1,392 s on 32 vCPUs (AMD EPYC)."]}